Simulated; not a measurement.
{"formula": "AcRhTcO6", "space_group": "P312", "property": "a calculation that gave no result", "of": {"calculation": "magnetocrystalline anisotropy", "settings": {"functional": "r2SCAN", "self-consistent": false}}, "method": {"name": "magnetocrystalline anisotropy, for the crystal as relaxed in r²SCAN", "program": "dft"}, "notes": ["The remaining notes are on the crystal's structure and ground state.", "r²SCAN can choose the wrong magnetic order, or give one to a crystal that really has none."], "caution": "The crystal's structure or ground state is in some doubt; see the notes after the results.", "structure": {"cell": {"a": 5.273, "c": 5.214}, "sites": [["Rh", "1a", 0, 0, 0], ["Ac", "1d", "1/3", "2/3", 0.5], ["Tc", "1e", "2/3", "1/3", 0], ["O", "6l", 0.3428, 0.0546, 0.7938]], "relaxed_in": "r²SCAN", "starting_structure": "a calculated one from the Alexandria database"}, "ground_state": {"method": "r²SCAN", "program": "dft", "energy_above_hull_meV_per_atom": 43, "magnetic_order": "antiferromagnetic"}, "notes_on_the_results": {"notes": ["The anisotropy is not settled, since the spins' response to spin–orbit coupling could not be solved in second variation. Self-consistent runs, which don't need that response, weren't made.", "The remaining notes are on the crystal's structure and ground state.", "Without a U, the gap in r²SCAN of a compound with moments on an open d shell can be several times too narrow."]}, "run_times": {"this_calculation": ["r²SCAN single point with force-theorem magnetic anisotropy, stopped by an error (18 atoms, 75 k-points, spin-polarised): 42 s on 16 vCPUs (Intel Xeon).", "r²SCAN single point (18 atoms, 75 k-points, spin-polarised): 61 s on 4 vCPUs (Intel Xeon).", "pymatgen, Ewald sums of magnetic dipoles: 1 s on 4 vCPUs (AMD EPYC).", "Together these used 15 vCPU-minutes."]}}